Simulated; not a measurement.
{"material": "amorphous SiO₂/largely crystalline HfO₂ with an oxide layer of 75% Nb and 25% Ac", "family": "dipole layers between amorphous silica and largely crystalline hafnia", "design": {"dopant": "Ac", "codopant": "Nb", "share": 75}, "added_cations_1e14_per_cm2": {"Ac": 1.81, "Nb": 5.44}, "method": "Learned potentials made this structure. NEP89 quenched the two films, and PET-MAD relaxed them, and then, with every mass set to 25 u, melted the middle of the stack at 5000 K, held it at 3200 K for 4.5 ps, cooled it to 1400 K in 9 ps and then to 100 K, and relaxed it. r²SCAN at 500 eV (PAW, Γ point, dipole correction) then relaxed it for up to 12 steps, towards 0.12 eV/Å. Atoms tagged 0 stayed where the potentials put them, and those tagged 2 moved as one body. The undoped stacks' and crystalline oxides' values were calculated beforehand in the DFT code, with the same PAW files. A threshold shift is the vacuum step of a blank, which is the same stack with a layer of HfO₂, less this stack's.", "check_against_measurements": "This method missed its check: for six elements, differences between mean shifts were 0.32 V off, where 0.25 was allowed and predicting no change gives 0.44. That supports a large change's direction, and not its size. The other quantities are unchecked. No measured shift was compared for Ac. No measured shift was compared for Nb.", "limits": "There is no silicon channel, gate metal or fixed charge, and the layer was put at the interface by hand. The potentials have no explicit long-range electrostatics. PET-MAD's energies favour large dipoles more than r²SCAN's do, so it probably exaggerates differences between layers. The slab's free faces can set its gap. The melt's height is fixed by an assumed volume for each oxide, which the added thickness mostly repeats.", "note": "This is one small glass. Its step scatters from glass to glass by 0.6 to 1.2 V, depending on the layer, so only the mean of many is a prediction. A state's shares are as the DFT code divides it among the atoms, and another division would give other shares.", "zero_of_the_shifts": "The blank only adds HfO₂ to HfO₂, which should shift nothing, yet its vacuum step lies 0.26 ± 0.05 V from that of the stack with no layer, for an unknown cause. So the zero of these shifts is unsure by about that much, and those from the blank were mostly more negative than the measured ones. This layer's mean shift is negative from the blank and positive from the stack with no layer, so the calculation doesn't show which way it moves a threshold.", "threshold_shift_of_all_cells_V": {"mean": -0.181, "standard_error": 0.074, "cells": 128, "mean_from_the_stack_with_no_layer": 0.084}, "r2SCAN": {"vacuum_step_hafnia_less_silica_eV": -1.303, "slab_gap_eV": 3.453, "highest_filled_state_shares": {"O": 0.95, "Si": 0.03, "Hf": 0.0, "Nb": 0.01, "Ac": 0.01}, "lowest_empty_state_shares": {"O": 0.31, "Si": 0.01, "Hf": 0.03, "Nb": 0.65, "Ac": 0.0}, "threshold_shift_V": -0.19, "largest_force_left_eV_per_angstrom": 0.094, "dopants": {"Ac": {"effective_coordination_number": 5.73, "oxygen_bond_angstrom": 2.545, "share_of_its_oxygens_on_Si": 0.25, "share_of_its_oxygens_on_Hf": 0.67}, "Nb": {"effective_coordination_number": 4.25, "oxygen_bond_angstrom": 1.898, "share_of_its_oxygens_on_Si": 0.19, "share_of_its_oxygens_on_Hf": 0.62}}, "Si_O_Si_bridges": 44, "oxygens_on_one_Si": 8, "O_O_bonds": 0}, "HSE06_on_that_structure": {"vacuum_step_hafnia_less_silica_eV": -1.421, "slab_gap_eV": 4.609}, "structure_from_the_learned_potentials": {"cell_angstrom": [10.5, 10.5, 30.0], "elements": "O Si Si O O Si Si O O Si O O Si O O O O O Si O O O O O O O O O Si O O Si O O O Si Si O O O Si O O O Si O O Si O O Si Si Si O Si O O O O Si O O Si Si Si O Si Si O O O O Hf Hf O Hf Hf O O O Hf Hf O O O O O O O O O O Hf O O O Hf Hf Hf O O O O O O Hf O Hf O O O O O O O O O Hf Hf Hf O O O Hf O O O Hf O O Hf Hf Hf O O Hf O O Hf O O Hf O Hf Nb O Ac O O Nb O O O Nb O O Ac O Nb O O O O O Nb O O Nb O O", "tags": "10001011111010010011000010101010111011110000100001011100011010100010011012111211221212221212222112122111222112121122222121111112121121222211112211111111111111111111111111", "positions_angstrom": [[10.055, 10.298, 10.336], [2.773, 7.508, 6.191], [5.548, 6.995, 6.995], [3.584, 1.217, 7.936], [2.374, 9.848, 9.743], [3.217, 6.475, 8.701], [0.099, 4.814, 10.603], [2.812, 3.122, 12.747], [4.698, 10.299, 9.875], [5.927, 0.594, 10.476], [8.288, 2.423, 9.468], [2.497, 7.604, 7.791], [0.912, 10.23, 14.381], [8.548, 8.969, 6.033], [0.393, 4.509, 6.77], [8.99, 8.391, 12.161], [6.854, 7.806, 7.507], [10.115, 5.268, 9.133], [3.353, 0.597, 9.437], [1.2, 1.346, 14.468], [9.142, 8.653, 8.603], [6.147, 5.694, 6.234], [2.276, 0.732, 5.804], [8.913, 0.657, 7.57], [9.408, 3.924, 11.218], [10.33, 0.14, 5.426], [0.382, 9.998, 12.875], [8.212, 4.478, 7.477], [9.62, 9.897, 11.874], [4.796, 1.503, 5.654], [10.408, 9.726, 15.576], [2.027, 4.667, 6.723], [3.042, 7.018, 10.195], [8.572, 0.423, 12.544], [2.887, 1.788, 10.434], [0.05, 9.358, 9.024], [5.501, 3.715, 9.7], [5.66, 2.141, 10.049], [0.165, 6.04, 11.665], [2.494, 8.556, 12.064], [6.69, 4.342, 6.934], [7.545, 0.778, 5.31], [4.416, 7.71, 6.039], [2.776, 3.269, 6.314], [7.237, 1.268, 12.852], [5.593, 3.934, 8.076], [2.401, 5.958, 5.756], [9.656, 5.201, 7.585], [9.346, 6.672, 6.974], [7.432, 2.702, 12.161], [8.824, 0.057, 6.038], [2.844, 3.268, 11.105], [2.21, 8.391, 10.501], [0.73, 8.127, 9.902], [1.202, 10.078, 6.131], [2.55, 5.073, 8.212], [4.798, 6.534, 8.355], [1.492, 4.02, 10.632], [4.112, 4.12, 10.456], [6.364, 1.635, 6.067], [6.832, 4.422, 10.341], [6.475, 1.238, 7.649], [7.986, 3.351, 10.787], [3.366, 1.736, 6.421], [7.773, 1.135, 8.632], [0.888, 9.844, 7.722], [3.268, 8.569, 13.48], [8.456, 7.984, 7.299], [6.737, 3.186, 5.822], [4.774, 9.036, 13.49], [7.298, 0.087, 9.78], [1.851, 8.677, 5.538], [4.429, 8.871, 20.524], [4.602, 2.285, 24.264], [4.557, 8.655, 16.53], [8.335, 8.797, 20.552], [0.971, 3.599, 20.502], [2.851, 1.136, 24.688], [6.225, 2.038, 20.574], [5.0, 7.072, 19.774], [2.849, 10.202, 23.161], [6.354, 10.201, 23.159], [6.875, 0.54, 16.897], [4.602, 3.538, 22.683], [2.888, 2.334, 20.013], [6.354, 8.828, 24.629], [9.852, 8.827, 24.64], [8.113, 8.79, 22.678], [8.248, 4.547, 19.142], [2.849, 6.389, 24.69], [6.339, 9.698, 20.91], [4.602, 0.813, 22.874], [9.849, 4.947, 23.165], [8.101, 6.066, 22.87], [6.353, 1.136, 24.687], [2.593, 7.761, 19.962], [6.446, 5.733, 19.231], [4.601, 7.535, 24.261], [2.979, 1.177, 18.407], [1.093, 8.789, 22.678], [8.104, 3.54, 22.681], [6.42, 4.572, 21.032], [9.827, 2.742, 16.308], [9.866, 10.085, 21.011], [1.101, 0.816, 22.872], [2.848, 4.948, 23.168], [4.6, 6.063, 22.875], [1.114, 9.125, 20.466], [4.721, 4.541, 19.111], [6.353, 3.577, 24.636], [2.844, 10.016, 21.131], [8.104, 0.816, 22.869], [2.386, 9.564, 14.467], [3.491, 5.932, 17.338], [1.1, 3.538, 22.685], [2.847, 8.828, 24.629], [6.351, 6.388, 24.688], [8.104, 2.283, 24.263], [6.351, 4.949, 23.164], [4.642, 3.286, 20.631], [4.602, 8.788, 22.678], [4.264, 2.288, 15.073], [2.886, 4.705, 21.029], [3.145, 5.942, 19.323], [7.848, 6.956, 19.985], [1.707, 7.904, 16.736], [1.683, 4.192, 15.348], [8.103, 7.535, 24.26], [6.889, 3.916, 15.835], [9.847, 3.575, 24.639], [10.242, 7.633, 16.286], [9.728, 6.173, 19.258], [1.098, 7.536, 24.262], [10.235, 7.604, 20.586], [9.848, 6.384, 24.69], [9.852, 10.197, 23.163], [9.851, 1.132, 24.69], [1.099, 6.064, 22.874], [5.999, 2.188, 16.081], [4.957, 1.942, 17.887], [8.344, 5.595, 13.743], [6.374, 0.63, 18.968], [2.851, 3.578, 24.64], [1.1, 2.282, 24.267], [7.241, 5.794, 15.539], [1.204, 5.223, 19.11], [6.414, 9.155, 15.102], [7.998, 1.987, 18.935], [9.746, 7.942, 18.141], [8.132, 3.144, 20.466], [6.947, 6.188, 17.37], [0.462, 2.812, 18.655], [3.143, 7.121, 14.266], [0.562, 3.791, 16.986], [1.394, 10.415, 18.83], [2.185, 2.197, 16.841], [9.706, 0.63, 17.746], [9.76, 2.389, 20.866], [3.346, 7.355, 16.144], [6.85, 1.243, 14.402], [5.784, 6.574, 14.934], [0.285, 7.079, 14.305], [8.338, 7.555, 15.461], [9.934, 4.877, 21.003], [9.579, 6.764, 13.027], [4.461, 10.226, 19.024], [7.938, 9.829, 18.91], [2.509, 2.68, 14.65], [10.15, 5.546, 17.024], [6.033, 0.504, 12.068]]}, "structure_after_r2SCAN": {"cell_angstrom": [10.5, 10.5, 30.0], "elements": "O Si Si O O Si Si O O Si O O Si O O O O O Si O O O O O O O O O Si O O Si O O O Si Si O O O Si O O O Si O O Si O O Si Si Si O Si O O O O Si O O Si Si Si O Si Si O O O O Hf Hf O Hf Hf O O O Hf Hf O O O O O O O O O O Hf O O O Hf Hf Hf O O O O O O Hf O Hf O O O O O O O O O Hf Hf Hf O O O Hf O O O Hf O O Hf Hf Hf O O Hf O O Hf O O Hf O Hf Nb O Ac O O Nb O O O Nb O O Ac O Nb O O O O O Nb O O Nb O O", "tags": "10001011111010010011000010101010111011110000100001011100011010100010011012111211221212221212222112122111222112121122222121111112121121222211112211111111111111111111111111", "positions_angstrom": [[10.136, 10.439, 10.208], [2.773, 7.508, 6.191], [5.548, 6.995, 6.995], [3.584, 1.217, 7.936], [2.457, 9.899, 9.613], [3.217, 6.475, 8.701], [0.13, 4.93, 10.625], [3.118, 3.256, 12.678], [4.685, 10.48, 10.126], [6.002, 0.716, 10.599], [8.296, 2.439, 9.444], [2.497, 7.604, 7.791], [1.296, 10.516, 14.146], [8.548, 8.969, 6.033], [0.393, 4.509, 6.77], [9.119, 8.761, 12.197], [6.854, 7.806, 7.507], [10.115, 5.268, 9.133], [3.383, 0.707, 9.473], [1.559, 1.613, 14.336], [9.142, 8.653, 8.603], [6.147, 5.694, 6.234], [2.276, 0.732, 5.804], [8.913, 0.657, 7.57], [9.544, 3.88, 11.16], [10.33, 0.14, 5.426], [0.678, 10.289, 12.673], [8.212, 4.478, 7.477], [9.825, 10.192, 11.797], [4.796, 1.503, 5.654], [10.811, 10.002, 15.351], [2.027, 4.667, 6.723], [3.042, 7.046, 10.178], [8.91, 0.883, 12.374], [2.842, 1.96, 10.355], [0.05, 9.358, 9.024], [5.578, 3.806, 9.697], [5.718, 2.252, 10.136], [-0.023, 6.218, 11.584], [2.721, 8.762, 11.918], [6.69, 4.342, 6.934], [7.545, 0.778, 5.31], [4.416, 7.71, 6.039], [2.776, 3.269, 6.314], [7.526, 1.574, 12.807], [5.593, 3.934, 8.076], [2.401, 5.958, 5.756], [9.656, 5.201, 7.585], [9.346, 6.672, 6.974], [7.44, 3.002, 12.117], [8.824, 0.057, 6.038], [2.932, 3.429, 11.065], [2.298, 8.482, 10.419], [0.776, 8.204, 9.935], [1.202, 10.078, 6.131], [2.55, 5.073, 8.212], [4.798, 6.534, 8.355], [1.593, 4.276, 10.746], [4.187, 4.266, 10.388], [6.364, 1.635, 6.067], [6.944, 4.551, 10.205], [6.475, 1.238, 7.649], [8.074, 3.474, 10.702], [3.366, 1.736, 6.421], [7.773, 1.135, 8.632], [0.888, 9.844, 7.722], [3.582, 8.758, 13.264], [8.456, 7.984, 7.299], [6.737, 3.186, 5.822], [5.111, 9.141, 13.247], [7.281, 0.121, 9.794], [1.851, 8.677, 5.538], [5.029, 9.29, 20.277], [5.23, 2.768, 24.002], [4.876, 8.996, 16.298], [8.986, 9.229, 20.298], [1.58, 4.048, 20.257], [3.479, 1.62, 24.426], [6.859, 2.492, 20.418], [5.593, 7.528, 19.456], [3.477, 10.686, 22.899], [6.982, 10.684, 22.897], [7.204, 0.822, 16.779], [5.23, 4.021, 22.42], [3.463, 2.767, 19.86], [6.982, 9.311, 24.367], [10.48, 9.31, 24.378], [8.741, 9.273, 22.415], [8.848, 4.987, 18.879], [3.477, 6.872, 24.427], [6.946, 10.15, 20.646], [5.23, 1.296, 22.611], [10.477, 5.43, 22.903], [8.729, 6.549, 22.607], [6.981, 1.619, 24.425], [3.212, 8.188, 19.782], [7.052, 6.196, 18.982], [5.229, 8.019, 23.999], [3.558, 1.542, 18.287], [1.721, 9.273, 22.415], [8.732, 4.023, 22.418], [7.035, 5.029, 20.775], [10.41, 3.24, 16.136], [10.502, 10.538, 20.78], [1.729, 1.3, 22.61], [3.476, 5.432, 22.905], [5.228, 6.546, 22.612], [1.742, 9.566, 20.25], [5.341, 5.005, 18.872], [6.981, 4.061, 24.373], [3.479, 10.501, 20.869], [8.732, 1.3, 22.607], [2.755, 9.83, 14.221], [3.963, 6.197, 17.106], [1.728, 4.021, 22.423], [3.475, 9.312, 24.367], [6.979, 6.871, 24.426], [8.732, 2.766, 24.0], [6.979, 5.433, 22.902], [5.254, 3.721, 20.355], [5.23, 9.271, 22.415], [4.75, 2.456, 14.896], [3.506, 5.174, 20.77], [3.747, 6.379, 19.081], [8.435, 7.385, 19.796], [2.131, 8.096, 16.47], [2.301, 4.484, 15.23], [8.731, 8.019, 23.998], [7.252, 4.254, 15.8], [10.475, 4.059, 24.377], [10.686, 7.975, 16.001], [10.293, 6.6, 18.973], [1.726, 8.02, 24.0], [10.852, 8.082, 20.228], [10.476, 6.867, 24.427], [10.48, 10.681, 22.9], [10.479, 1.616, 24.428], [1.727, 6.547, 22.611], [6.402, 2.505, 16.012], [5.478, 2.441, 17.868], [8.436, 5.757, 13.579], [6.985, 1.03, 18.831], [3.479, 4.061, 24.378], [1.728, 2.766, 24.005], [7.512, 6.078, 15.343], [1.785, 5.63, 18.839], [6.749, 9.491, 14.882], [8.538, 2.452, 18.655], [10.115, 8.308, 17.816], [8.712, 3.593, 20.209], [7.593, 6.677, 17.138], [1.147, 3.198, 18.436], [3.416, 7.319, 14.035], [1.148, 4.279, 16.821], [1.966, 10.781, 18.608], [2.752, 2.357, 16.631], [10.355, 1.093, 17.514], [10.342, 2.848, 20.596], [3.81, 7.587, 15.874], [7.318, 1.545, 14.38], [5.956, 6.837, 14.948], [0.607, 7.195, 14.087], [8.74, 7.812, 14.992], [10.555, 5.348, 20.756], [9.644, 7.084, 13.047], [5.058, 10.616, 18.782], [8.61, 10.331, 18.722], [2.963, 2.856, 14.59], [10.671, 5.945, 16.837], [6.327, 0.669, 12.169]]}, "run_times": ["melt and quench of 2 cells with the learned potential PET-MAD, 64 runs (170 atoms): 3,037 to 6,193 s each on 4 vCPUs (AMD EPYC, Intel Xeon).", "r²SCAN relaxation, 128 runs (170 atoms): 350 to 2,711 s each on 16 vCPUs (AMD EPYC, Intel Xeon).", "HSE06 single point, 4 runs (170 atoms): 1,071 to 3,193 s each on 16 vCPUs (AMD EPYC, Intel Xeon)."]}